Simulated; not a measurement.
{"formula": "Fe7C3", "space_group": "Pnma", "property": "the elastic constants, and the bulk, shear and Young's moduli", "method": {"name": "small strains, starting from the crystal as relaxed in PBE+D3", "program": "our DFT code", "run_in": "PBE+D3", "as_run": ["Our DFT code strained the relaxed crystal, in PBE+D3."], "in_general": "The cell is strained slightly along each independent direction, its atoms are relaxed, and the elastic constants are read from the stresses, in the ground state's own method and magnetic order. The moduli are Hill's means for a dense polycrystal at 0 K. They say how a perfect crystal gives at first, and nothing of when it yields or breaks. Our DFT code, VASP or ABINIT gives the forces and stresses, and our own scripts fit the constants to them. Outside our DFT code they also relax the atoms, and they correct VASP's stress for its cutoff."}, "notes": ["Our DFT code strained the relaxed crystal, in PBE+D3."], "caution": "Some of these results are doubtful; see the notes after them.", "values": {"bulk_modulus_in_GPa": 263, "shear_modulus_in_GPa": 104, "Young's_modulus_in_GPa": 277}, "structure": {"cell": {"a": 4.472, "b": 6.795, "c": 11.634}, "sites": [["Fe", "4c", 0.0787, 0.25, 0.1276], ["Fe", "4c", 0.2712, 0.25, 0.9124], ["Fe", "4c", 0.2901, 0.25, 0.6993], ["Fe", "8d", 0.0618, 0.0639, 0.3086], ["Fe", "8d", 0.249, 0.5663, 0.0159], ["C", "4c", 0.4692, 0.25, 0.0618], ["C", "8d", 0.04, 0.0269, 0.8524]], "relaxed_in": "PBE+D3", "starting_structure": "a calculated one from the Materials Project"}, "notes_on_the_results": {"notes": ["Elastic constants in GPa (atoms relaxed under strains of about 2%, x along a and y in the plane of a and b): C₁₁ = 386, C₁₂ = 183, C₁₃ = 190, C₂₂ = 437, C₂₃ = 177, C₃₃ = 448, C₄₄ = 122, C₅₅ = 106, C₆₆ = 68.3.", "A polycrystal, by Hill's mean: bulk modulus 263 GPa, shear modulus 104 GPa, Young's modulus 277 GPa, Poisson's ratio 0.32.", "A strain moves atoms by up to 0.07 Å, so a constant may depend on the strain's size."]}, "run_times": {"this_calculation": ["Our DFT code, PBE+D3 relaxation in a fixed cell for the elastic constants, 7 runs (40 atoms, 308 k-points, spin-polarised): from 13 min (6 steps) to 51 min (7 steps) on 16 vCPUs, summing to 3.3 h.", "Our DFT code, PBE+D3 single point for the elastic constants (40 atoms, 308 k-points, spin-polarised): 5.0 min on 16 vCPUs (Intel Xeon).", "Together these used 53 vCPU-hours."]}}